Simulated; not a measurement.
{"formula": "Ba5Ag3", "space_group": "I4/mcm", "property": "electric field gradients and quadrupole couplings", "method": {"name": "r²SCAN", "program": "dft", "known_error": "These runs use the DFT code's usual PAW data, as the ground state did."}, "notes": ["The gradients are for atoms at rest. Vzz is the tensor's principal value of largest size. A coupling is the size of eQVzz/h, for the isotope's tabulated quadrupole moment Q (Stone, IAEA, INDC(NDS)-0833, 2021). A site's number counts its element's sites in the structure's order.", "The gradients are those of the magnetic state, whose order, uneven filling of the orbitals or slight distortion can give a site a gradient or an asymmetry that the structure's symmetry forbids. Where it makes a site's atoms differ, the largest is given. An NQR line leaves out the hyperfine field of that order, which would split it."], "caution": "Some of these results are doubtful; see the notes after them.", "structure": {"cell": {"a": 8.849, "c": 16.897}, "sites": [["Ba", "4c", 0, 0, 0], ["Ba", "16l", 0.1717, 0.6717, 0.1424], ["Ag", "4a", 0, 0, 0.25], ["Ag", "8h", 0.3845, 0.8845, 0]], "relaxed_in": "r²SCAN", "starting_structure": "a guess, made by putting other elements into another crystal's structure, and relaxing or resizing it with learned potentials"}, "values": {"sites": {"Ba1": {"Vzz_1e21_V_per_m2": 4.26, "asymmetry": 0.0, "Vzz_axis": "along c", "isotope": "137Ba", "quadrupole_coupling_size_MHz": 24.3, "highest_NQR_line_MHz": 12.2}, "Ba2": {"Vzz_1e21_V_per_m2": -0.35, "asymmetry": 0.7, "Vzz_axis": "at 38° to its shortest bond (to Ag)", "isotope": "137Ba", "quadrupole_coupling_size_MHz": 2.0, "highest_NQR_line_MHz": 1.08}, "Ag1": {"Vzz_1e21_V_per_m2": -6.07, "asymmetry": 0.0}, "Ag2": {"Vzz_1e21_V_per_m2": -4.52, "asymmetry": 0.31}}}, "ground_state": {"method": "r²SCAN", "program": "dft", "energy_above_hull_meV_per_atom": null, "magnetic_order": "ferromagnetic", "kind_of_order_is_decided_in_this_method": false}, "notes_on_the_results": {"notes": ["At Ag1 and Ag2, a coarser mesh of k-points may change the gradient by up to a quarter, or by 0.04 × 10²¹ V/m² where it is small.", "The remaining notes are on the crystal's structure and ground state.", "The magnetic order is undecided, since a rougher run with opposed spins, which are slight within the atomic spheres, ended near or below parallel spins and wasn't followed up. DFT often gives a metal weak moments that the real one lacks, so this one's may not be real.", "We don't give the energy above the hull, which is in doubt."]}, "run_times": {"this_property": ["r²SCAN single point with electric field gradients (16 atoms, 288 k-points, spin-polarised): 76 s on 16 vCPUs (Intel Xeon).", "r²SCAN single point with electric field gradients on a coarser k-mesh as a check (16 atoms, 147 k-points, spin-polarised): 7.2 min on 4 vCPUs (Intel Xeon).", "Together these used 49 vCPU-minutes."]}}